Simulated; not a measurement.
{"molecule": "SiH2(NH2)2", "what": "The cross section and rate for the ionisation of diaminosilane by electrons, with its polarisability, in the gas", "formula": "H6N2Si", "ligands": {"NH2": "amido"}, "about": "Each species is calculated as one molecule in vacuum, in its lowest form found. Molecules are chosen to fill series, and some have never been made.", "series": ["The ions of MH2(NH2)2, in the gas", "The ions of Si(NH2)2X2, in the gas", "The ions of SiH2X2, in the gas", "The ions of SiHₙ(NH2)2, in the gas", "The ions of SiH₄₋ₙ(NH2)ₙ, in the gas", "The ions of SiH2(NH2)ₙ, in the gas"], "method": {"structure": "The lowest form found of the neutral, a singlet, from starts that the learned potential OrbMol-v2 proposed. It was relaxed in ωB97X-D3(BJ), in PySCF.", "cross_section": "The binary-encounter-Bethe (BEB) model of Kim and Rudd (Phys. Rev. A 50, 3954), a formula with no fitted constant, on the binding and kinetic energies of Hartree–Fock orbitals from PySCF 2.15.1. Those are in def2-TZVP. The level with the largest share (99%) of the orbital that ωB97X-D3(BJ)'s ion lacks is moved to ωB97M-V's vertical ionisation energy, as is any that lies above that, and the others keep Hartree–Fock's energies, which are often too deep. The rates depend strongly on those levels, so they're rougher than the peak. It's the total over all the ions that a collision gives, but leaves out excitation followed by autoionisation. Orbitals of like energies are listed together. Atoms beyond Ne have that basis uncontracted, and SBKJC core potentials, after Huo and Kim (Chem. Phys. Lett. 319, 576). Ionisation from those cores is left out.", "on_G₀W₀'s_levels": "The same sum, on ωB97X-D3(BJ)'s orbitals in that basis, with their binding energies from PySCF's G₀W₀ (density-fitted, by analytic continuation), and with no level moved. Each estimates a band of the photoelectron spectrum, without spin–orbit coupling, though beyond about 20 eV a real band often breaks up into satellites. Levels that DFT puts deeper than 40 eV only keep DFT's energies, and are marked so. A level's make-up is Löwdin's, in the free atoms' orbitals.", "dipole_and_polarisability": "ωB97M-V without its VV10 term, in PySCF, with all electrons in x2c-TZVPPall and diffuse functions. The polarisability is the electronic part alone, from the dipole in small static fields."}, "checks_against_measurements": ["On 13 measured peak cross sections of main-group molecules (etchants, CO2 and halides of Si, Ga, Ge and Sn), BEB on Hartree–Fock's levels is off by a mean of 1.54 Å² (20.6%), and it misses the limits that were set beforehand (20% in values, 50% in their differences, and 85% of those with the right sign). Its mean signed error is -9.8%, and its largest is 3.71 Å². Its differences between related molecules are 38% off, and 10 of the 11 that are clearly not zero have the right sign. On those 13, BEB on G₀W₀'s levels is off by 22.7%, and misses the limits too. On 7 more (alcohols, oxides of nitrogen and C2H2), which are too few to judge, the two are off by 12.5% and 20.6%, or 16.1% and 19.5% with a rough value for SiMe4.", "The rates, and the cross sections away from the peak, aren't checked.", "On 240 measured photoelectron bands up to 20 eV, of 50 small closed-shell molecules with no metal (matched in order), G₀W₀ is off by a mean of 0.24 eV (1.6%) and at most 1.0 eV, which passes the limit of 3% that was set beforehand. On 58 measured first bands of closed shells, many with heavy atoms, G₀W₀ is off by a mean of 0.15 eV (1.3%) and at most 0.5 eV, which passes the limit of 3% that was set beforehand. Radicals' aren't checked.", "On 16 measured polarisabilities (of hydrides, halides, three metallocenes and OsO4), ωB97M-V is off by a mean of 0.31 Å³ (3.6%), which passes the limit of 6% that was set beforehand, as do its trends. It had no case like this one, so this counts as unchecked."], "vertical_ionisation_energy_eV": {"ωB97M-V": 9.65, "PBE0-D3(BJ)": 9.32, "r²SCAN-D4": 9.09, "B2GP-PLYP-D3(BJ)": 9.62, "CCSD(T)": 9.81}, "Hartree–Fock_orbitals_[binding_eV,kinetic_eV,electrons]": [[10.6, 36.1, 2, "moved to the ionisation energy"], [11.0, 39.1, 2], [13.0, 20.6, 2], [14.3, 25.3, 2], [15.4, 39.5, 2], [17.8, 33.9, 4], [19.4, 23.0, 2], [30.3, 50.0, 2], [31.0, 46.5, 2], [422.5, 601.8, 4]], "BEB_cross_section_Å²": {"10 eV": 0.0453, "12 eV": 0.409, "15 eV": 1.29, "20 eV": 3.16, "30 eV": 6.04, "50 eV": 8.38, "70 eV": 8.86, "100 eV": 8.6, "200 eV": 6.78, "500 eV": 3.96, "1000 eV": 2.39}, "its_peak": {"eV": 73, "Å²": 8.87}, "BEB_rate_coefficient_for_Maxwellian_electrons_m³_per_s": {"kT = 2 eV": {"value": 2.2e-16, "with_the_methods'_highest_and_lowest_ionisation_energies": [2.1e-16, 2.8e-16]}, "kT = 3 eV": {"value": 1.8e-15, "with_the_methods'_highest_and_lowest_ionisation_energies": [1.7e-15, 2.1e-15]}, "kT = 5 eV": {"value": 1.2e-14, "with_the_methods'_highest_and_lowest_ionisation_energies": [1.1e-14, 1.3e-14]}, "kT = 10 eV": {"value": 6.1e-14, "with_the_methods'_highest_and_lowest_ionisation_energies": [6e-14, 6.4e-14]}}, "on_G₀W₀'s_levels": {"G₀W₀_levels_[binding_eV,kinetic_eV,electrons,make-up]": [[9.9, 37.7, 2, "73% N 2p, 21% H 1s"], [10.2, 40.0, 2, "93% N 2p"], [12.4, 19.9, 2, "45% H 1s, 33% Si 3p"], [13.6, 26.2, 2, "38% H 1s, 31% N 2p"], [14.4, 40.4, 2, "74% N 2p"], [16.9, 34.5, 4, "64% N 2p, 30% H 1s"], [18.1, 22.7, 2, "45% N 2p, 29% Si 3s"], [26.8, 48.9, 4, "62% N 2s, 26% H 1s"], [391.3, 601.4, 4, "100% N 1s", "DFT's"]], "BEB_cross_section_Å²": {"10 eV": 0.011, "12 eV": 0.461, "15 eV": 1.52, "20 eV": 3.65, "30 eV": 6.73, "50 eV": 9.16, "70 eV": 9.61, "100 eV": 9.28, "200 eV": 7.27, "500 eV": 4.22, "1000 eV": 2.54}, "its_peak": {"eV": 72, "Å²": 9.62}, "BEB_rate_coefficient_for_Maxwellian_electrons_m³_per_s": {"kT = 2 eV": 2.5e-16, "kT = 3 eV": 2e-15, "kT = 5 eV": 1.3e-14, "kT = 10 eV": 6.8e-14}, "agreement": "Its first level, at 9.90 eV, is 3% above ωB97M-V's vertical ionisation energy. Its peak is 8% above that on Hartree–Fock's levels, and its rate at kT = 3 eV is 15% above theirs."}, "in_ωB97M-V": {"dipole_moment_D": 0.74, "mean_polarisability_Å³": 6.88}, "atoms_in_ωB97X-D3(BJ)_Å": "Si 0.000 0.000 0.000; H 1.057 0.369 -0.982; H -0.999 -0.854 -0.702; N 0.875 -0.733 1.279; H 0.417 -1.111 2.091; H 1.781 -1.143 1.123; N -0.942 1.284 0.635; H -0.529 2.045 1.148; H -1.827 1.533 0.225", "run_times": ["ωB97X-D3(BJ) relaxations of a neutral species, with its vibrations, and its single points in four functionals and with spin–orbit coupling, and its ions at that structure, its Hartree–Fock orbitals and its dipole in small fields, in PySCF (9 atoms): 159 s on 4 vCPUs (AMD EPYC).", "ωB97X-D3(BJ) single points of a neutral and its cation, with the neutral's Hartree–Fock orbitals and G0W0 levels, in PySCF (9 atoms): 37 s on 4 vCPUs (AMD EPYC)."]}